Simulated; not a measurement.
{"formula": "CuZnP", "space_group": "P3m1", "property": "orbital make-up of the electronic states", "method": {"name": "r²SCAN, with Löwdin's projections of the states", "program": "our DFT code", "known_error": "In our tests on 61 crystals, our DFT code and VASP agreed within 0.05 eV on a centre and 1 point on a share nine times in ten, but another choice of orbitals often changes a share by 10 to 60% of itself, and typically moves a centre by 0.1 eV, or by 0.3 for an early metal's d and 0.7 for a metal's p."}, "notes": ["Our DFT code projects the states on free atoms' orbitals, made orthogonal by Löwdin's method, and our own script averages over energy, so counts and shares are approximate.", "A shell's centre is the mean energy of the middle 80% of its filled states, over all its element's atoms, and its marks are the means around their 10% and 90% points. Its count includes its share of the bonds, so a formally empty shell has one too.", "In our tests against measurement (in arXiv:1505.05245 and arXiv:2007.11150), r²SCAN put the d states of Zn and Cd 1.6 to 3.2 eV too high.", "Energies are from the Fermi level, and states are counted down to −12 eV, or −17 for Zn 3d and P 3p. A shell may have gaps between its marks, so its centre is a mean and needn't be a level. Weight in a distant band can pull a mark far out, and the centre too.", "Densities of states are of both spins, and are converged to about 5%, except beside narrow peaks and in dips. Those at the Fermi level are averaged over about 0.1 eV, so beside a steep edge they take in its tail."], "caution": "Some of these results are doubtful; see the notes after them.", "values": {"filled_shells": {"Cu 3d": {"electrons_per_atom": 9.7, "centre_eV": -3.72, "lower_mark_eV": -5.2, "upper_mark_eV": -2.3}, "Zn 3d": {"electrons_per_atom": 10.0, "centre_eV": -8.12, "lower_mark_eV": -8.5, "upper_mark_eV": -7.5}, "P 3p": {"electrons_per_atom": 4.5, "centre_eV": -4.21, "lower_mark_eV": -7.6, "upper_mark_eV": -1.4}}, "states_at_the_fermi_level_per_eV_per_atom": 0.17, "mean_states_per_eV_per_atom_in_ranges_from_the_fermi_level": {"−1.5 to 0 eV": 0.2, "−0.3 to 0 eV": 0.16, "0 to 0.3 eV": 0.2, "0 to 1.5 eV": 0.21}, "shares_at_the_fermi_level_percent": {"P 3p": 33, "Cu 3d": 18, "Zn 3d": 1, "the rest": 48}, "states_at_the_fermi_level_per_eV_per_atom_of_its_element": {"Cu 3d": 0.093, "Zn 3d": 0.003, "P 3p": 0.17}}, "structure": {"cell": {"a": 3.914, "c": 6.999}, "sites": [["Cu", "1a", 0, 0, 0], ["Cu", "1b", "1/3", "2/3", 0.1583], ["Zn", "1a", 0, 0, 0.3583], ["Zn", "1c", "2/3", "1/3", 0.654], ["P", "1b", "1/3", "2/3", 0.4969], ["P", "1c", "2/3", "1/3", 0.9858]], "relaxed_in": "r²SCAN", "starting_structure": "a calculated one from the Alexandria database"}, "ground_state": {"method": "r²SCAN", "program": "our DFT code", "energy_above_hull_meV_per_atom": 66, "magnetic_order": "none"}, "notes_on_the_results": {"notes": ["Within 1.5 eV of the Fermi level the density of states, per eV and atom and averaged over about 0.1 eV, is highest (0.47) at the lower end of that range. Within 1.5 eV of the Fermi level it is lowest (0.12) at −0.55 eV.", "The rest of the states lies in shells that aren't named, such as most elements' outer s, or in no orbital, as between the atoms. At the Fermi level it is so large that the named shells are a poor description. Most metals' empty p shells aren't projected on, so their neighbours' counts and shares take in part of that weight."]}, "run_times": {"this_property": ["Our DFT code, r²SCAN single point with density of states (6 atoms, 605 k-points, 3,610-point k-mesh for the density of states): 26 s on 16 vCPUs (Intel Xeon)."]}}